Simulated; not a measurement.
{"formula": "Ta3Sn", "space_group": "Pm-3n", "property": "surface energy and work function", "of": {"face": "(1 0 0)", "termination": "half a plane of Ta, with Ta2Sn at 1.32 Å beneath it as cut"}, "method": {"name": "r²SCAN on a slab", "program": "dft", "known_error": "In our r²SCAN tests, work functions were 0.2 eV too low on average and up to 0.7 (37 faces of 16 crystals), and five elements' mean surface energies within 21% of measurement; compounds' are untested."}, "notes": ["The surface stress is rough: in our test on one face of a metal, it went from 0.8 to 1.9 N/m with the mesh and the thickness.", "The cut leaves half of one plane on each side, and a face that ends in a whole plane can have very different values.", "The cut breaks 32.1 Ta–Ta (2.65 to 3.24 Å) and 21.4 Ta–Sn (2.96 Å) bonds per nm², for the two new faces together.", "The slab is bare and stoichiometric. A learned potential (PET-OMat) chose its cut and starting positions, from which r²SCAN relaxed it. A reconstruction may have been missed, and no other thickness was tried.", "The values leave out spin–orbit coupling."], "structure": {"cell": {"a": 5.293}, "sites": [["Ta", "6c", 0.25, 0, 0.5], ["Sn", "2a", 0, 0, 0]], "relaxed_in": "r²SCAN", "starting_structure": "a measured one from the Crystallography Open Database", "slab": {"atoms": 48, "thickness_A": 15.9, "surface_cell": {"a": 7.49, "b": 7.49, "gamma": 90.0}}}, "values": {"surface_energy_J_per_m2": 2.26, "work_function_eV": 4.03, "tensile_surface_stress_averaged_over_directions_N_per_m": 2.8, "outer_atoms_move_out_from_slab_middle_A": {"Ta": -0.19}}, "ground_state": {"method": "r²SCAN", "program": "dft", "energy_above_hull_meV_per_atom": 0, "magnetic_order": "none"}, "notes_on_the_results": {"notes": ["Another cut of this face gives 2.33 J/m², as the mean of its two sides."]}, "run_times": {"this_property": ["The learned potential PET-OMat, first guess at the structure, which DFT may not use (8 atoms): 10 s on 4 vCPUs (AMD EPYC).", "The learned potential PET-OMat, screening and relaxations of candidate slabs, 3 runs (at most 112 atoms): from 38 s (1 face) to 2.2 min (8 faces) on 16 vCPUs, summing to 4.0 min.", "r²SCAN relaxation in a fixed cell, 5 runs (cell with vacuum): from 1.8 min (24 atoms, 35 k-points, 5 steps) to 5.5 min (48 atoms, 25 k-points, 5 steps) on 16 vCPUs (AMD EPYC), summing to 18 min.", "r²SCAN single point, 6 runs: from 17 s (16 atoms, 832 k-points) to 1.8 min (48 atoms, 64 k-points, cell with vacuum) on 16 vCPUs, summing to 6.5 min.", "r²SCAN single point, 3 runs (8 atoms): from 32 s (1,573 k-points) to 2.4 min (1,440 k-points) on 4 vCPUs (Intel Xeon), summing to 4.2 min.", "Together these used 7.8 vCPU-hours.", "These runs were for 5 cuts of its faces together."]}}